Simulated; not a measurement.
{"title": "Zn dissolved in Ta₂C", "series": ["Guests in Ta₂C, between the sites", "Guests in Ta₂C, on the C site", "Guests in Ta₂C, on the Ta site", "Zn in conducting carbides, between the sites", "Zn in conducting carbides, on a metal's site", "Zn in conducting carbides, on a non-metal's site"], "method": "Plane-wave PAW DFT in our DFT code, in a neutral periodic cell of the ideal crystal, of fixed size, at 0 K, with no zero-point energy or spin–orbit coupling. The learned potentials PET-MAD-S 1.6 and PET-OMat-S 1.0 proposed starting structures, and give none of the values. r²SCAN relaxed them with quicker settings: a 2×2×2 k-mesh, a smearing of 0.2 eV, coarser grids, larger cores for a host's late metals, and plane waves that fade out around 390 eV. r²SCAN's energies are single points at those structures, on a 6×6×6 mesh (interpolated from a coarser one) with that cutoff at 390 eV and a search for lower electronic and magnetic states, and are extrapolated from a smearing of 0.1 eV to none. PBEsol, RPBE and optB86b-vdW gave single points on the coarse mesh, with spin only where r²SCAN has moments and with those structures stretched to each one's own lattice, and take r²SCAN's correction for the mesh. Tantalum has 13 valence electrons.", "definitions": "A solution energy is that of putting one guest atom in the crystal, and is positive where that costs energy. The guest comes from hexagonal close-packed Zn. A removed host atom goes to a reservoir at either of two limits. Each is where the host meets that pure element (body-centred cubic Ta; diamond) or, if that comes first, where the other element's vacancies cost nothing. Each method has its own limits, which are named as in r²SCAN. These are outer bounds, which ignore antisites, the host's other compounds and any that the guest would form. A relaxation volume is by how much the defect would swell the crystal at a fixed shape (which the bulk modulus also assumes), from the cell's pressure. The strain energy is roughly what that swelling would take off the solution energy, and hasn't been taken off. A route's highest saddle includes the making of any vacancy, and so is its activation energy in equilibrium, along its easiest direction. Routes and sites that aren't listed aren't compared, and may be lower.", "known_errors": "These solution energies haven't been checked against measurements. Interstitials' barriers in compounds haven't been checked against measurements. In compounds, activation energies were on average 51% off the measured ones, and 9 of 10 were too high. That misses our mark for the values. In tests, a final mesh 1.6 times as dense moved 9 solution energies by 0.03 eV on average (0.9% of their size, and 0.06 eV at most). Cells of twice the size moved 15 solution energies by 0.05 eV on average (1.4% of their size, and 0.19 eV at most). VASP in our DFT code's place moved 9 solution energies by 0.01 eV on average (0.3% of their size, and 0.03 eV at most).", "doubts": ["Some of these results are doubtful; see the notes after them."], "host": {"name": "Ta₂C", "structure": "anti-CdI₂ type", "space_group": "P-3m1 (164)", "r²SCAN lattice constants, Å": [3.11, 3.11, 4.942], "r²SCAN bulk modulus, GPa": 270, "supercell": "108 sites, at least 11.85 Å from their images", "formation energy, eV per atom": {"r²SCAN": -0.73, "PBEsol": -0.67, "RPBE": -0.66, "optB86b-vdW": -0.66}, "r²SCAN mean Bader charges, e": {"Ta": 1.0, "C": -2.01}, "r²SCAN chemical potentials, in eV from the pure elements'": {"Ta-rich": {"Ta": 0.0, "C": -2.19}, "C-rich": {"Ta": -1.1, "C": 0.0}}}, "sites": {"on the Ta site": {"solution energy, eV": {"against pure Ta": {"r²SCAN": 2.98, "PBEsol": 3.12, "RPBE": 2.96, "optB86b-vdW": 3.01}, "Ta-rich": {"r²SCAN": 2.98, "PBEsol": 3.12, "RPBE": 2.96, "optB86b-vdW": 3.01}, "C-rich": {"r²SCAN": 1.89, "PBEsol": 2.12, "RPBE": 1.97, "optB86b-vdW": 2.02}}, "agreement": "r²SCAN, PBEsol, RPBE and optB86b-vdW put its value against pure Ta from 2.96 to 3.12 eV, a spread of 5% of r²SCAN's value.", "in r²SCAN": {"guest's nearest atoms' distances, Å": {"C": [2.42, 2.42, 2.42], "Ta": [2.84, 2.84, 2.84, 3.07, 3.07, 3.07, 3.07, 3.07, 3.07]}, "guest's moment, μB": 0.0, "relaxation volume, Å³": -1.1, "those distances in the perfect crystal, Å": {"C": [2.19, 2.19, 2.19]}, "guest's distance from the site, Å": 0.27, "largest move of a host atom, Å": 0.07, "strain energy of the fixed cell, eV": 0.0, "atoms around the guest (x y z from it, Å)": "C -1.60 -0.92 1.57; C 0.00 1.84 1.57; C 1.60 -0.92 1.57; Ta -1.57 0.91 -2.18; Ta 1.57 0.91 -2.18; Ta 0.00 -1.81 -2.18; Ta -3.06 -0.01 0.28; Ta -1.54 -2.64 0.28; Ta -1.52 2.65 0.28; Ta 1.54 -2.64 0.28; Ta 1.52 2.65 0.28; Ta 3.06 -0.01 0.28; Ta -1.52 0.88 2.76; Ta 0.00 -1.76 2.76; Ta 1.52 0.88 2.76"}}, "on the C site": {"solution energy, eV": {"against pure C": {"r²SCAN": 6.21, "PBEsol": 6.07, "RPBE": 6.12, "optB86b-vdW": 6.01}, "Ta-rich": {"r²SCAN": 4.01, "PBEsol": 4.07, "RPBE": 4.14, "optB86b-vdW": 4.02}, "C-rich": {"r²SCAN": 6.21, "PBEsol": 6.07, "RPBE": 6.12, "optB86b-vdW": 6.01}}, "agreement": "r²SCAN, PBEsol, RPBE and optB86b-vdW put its value against pure C from 6.01 to 6.21 eV, a spread of 3% of r²SCAN's value.", "in r²SCAN": {"guest's nearest atoms' distances, Å": {"Ta": [2.38, 2.38, 2.38, 2.38, 2.38, 2.38]}, "guest's Bader charge, e": -1.12, "guest's Bader volume, Å³": 14.3, "guest's moment, μB": 0.0, "relaxation volume, Å³": 11.2, "those distances in the perfect crystal, Å": {"Ta": [2.19, 2.19, 2.19, 2.19, 2.19, 2.19]}, "guest's distance from the site, Å": 0.0, "largest move of a host atom, Å": 0.19, "strain energy of the fixed cell, eV": 0.07, "atoms around the guest (x y z from it, Å)": "Ta -1.69 -0.98 1.36; Ta 0.00 1.95 1.36; Ta 1.69 -0.98 1.36; Ta 0.00 -1.95 -1.36; Ta 1.69 0.98 -1.36; Ta -1.69 0.98 -1.36; C -1.57 -2.71 0.00; C 1.56 -2.71 0.00; C 3.13 0.00 0.00; C -3.13 0.00 0.00; C -1.56 2.71 0.00; C 1.57 2.71 0.00"}}, "added, as an interstitial": {"solution energy, eV": {"r²SCAN": 4.86, "PBEsol": 4.48, "RPBE": 4.75, "optB86b-vdW": 4.6}, "agreement": "r²SCAN, PBEsol, RPBE and optB86b-vdW put it from 4.48 to 4.86 eV, a spread of 8% of r²SCAN's value.", "in r²SCAN": {"form": "The guest lies off the sites, 2.17 Å from the nearest.", "guest's nearest atoms' distances, Å": {"Ta": [2.36, 2.36, 2.36, 2.36, 2.36, 2.36], "C": [2.52, 2.52]}, "guest's Bader charge, e": -1.32, "guest's Bader volume, Å³": 14.5, "guest's moment, μB": 0.0, "relaxation volume, Å³": 16.9, "atoms around the guest (x y z from it, Å)": "Ta 0.00 -1.94 1.35; Ta -1.68 -0.97 -1.35; Ta -1.68 0.97 1.35; Ta 0.00 1.94 -1.35; Ta 1.68 0.97 1.35; Ta 1.68 -0.97 -1.35; C 0.00 0.00 2.52; C 0.00 0.00 -2.52", "strain energy of the fixed cell, eV": 0.16}}}, "compared": {"Ta-rich": {"lowest of these sites": {"r²SCAN": "Ta site", "PBEsol": "Ta site", "RPBE": "Ta site", "optB86b-vdW": "Ta site"}, "each route's highest saddle over the guest on its lowest site, eV": {"as an interstitial": {"r²SCAN": 5.48, "PBEsol": 5.07, "RPBE": 5.28, "optB86b-vdW": 5.17}, "by Ta vacancies": {"r²SCAN": 8.07, "PBEsol": 7.99, "RPBE": 7.5, "optB86b-vdW": 7.87}}, "lowest of these routes": {"r²SCAN": "as an interstitial", "PBEsol": "as an interstitial", "RPBE": "as an interstitial", "optB86b-vdW": "as an interstitial"}}, "C-rich": {"lowest of these sites": {"r²SCAN": "Ta site", "PBEsol": "Ta site", "RPBE": "Ta site", "optB86b-vdW": "Ta site"}, "each route's highest saddle over the guest on its lowest site, eV": {"as an interstitial": {"r²SCAN": 6.57, "PBEsol": 6.07, "RPBE": 6.28, "optB86b-vdW": 6.16}, "by Ta vacancies": {"r²SCAN": 6.97, "PBEsol": 6.99, "RPBE": 6.51, "optB86b-vdW": 6.88}}, "lowest of these routes": {"r²SCAN": "as an interstitial", "PBEsol": "as an interstitial", "RPBE": "as an interstitial", "optB86b-vdW": "as an interstitial"}}}, "notes_on_the_results": {"doubts": ["The route by Ta vacancies has doubts, which its own record lists."]}, "run_times": ["r²SCAN relaxation of the perfect supercell, in our DFT code (108 atoms): 64 s on 16 vCPUs (AMD EPYC).", "r²SCAN single points at the full cutoff, on the fine mesh with a search for lower electronic states, and on the coarse mesh, in our DFT code (108 atoms): 641 s on 16 vCPUs (AMD EPYC).", "single points in PBEsol, RPBE, optB86b-vdW, in our DFT code (108 atoms): 114 s on 8 vCPUs (AMD EPYC).", "relaxations of a reference crystal or molecule in each functional, in our DFT code, 8 runs (1 to 8 atoms): 4 to 23 s each on 8 vCPUs (AMD EPYC).", "a search for single sites' forms with the learned potential PET-OMat-S 1.0, which only proposes structures, 2 runs (108 atoms): 44 to 53 s each on 4 vCPUs (Intel Xeon).", "r²SCAN relaxations of one site, in our DFT code, 2 runs (108 atoms): 81 to 82 s each on 8 vCPUs (AMD EPYC 9755).", "r²SCAN single points at the full cutoff, on the fine mesh with a search for lower electronic states, and on the coarse mesh, in our DFT code, 7 runs (108 to 109 atoms): 27 to 35 s each on one H100.", "single points in PBEsol, RPBE, optB86b-vdW, in our DFT code, 3 runs (108 to 109 atoms): 16 to 26 s each on one H100.", "a search for forms and paths with the learned potential PET-OMat-S 1.0, which only proposes structures (109 atoms): 1,548 s on 8 vCPUs (AMD EPYC).", "a stretch of the search for the lowest path, which is many r²SCAN relaxations and elastic bands, in our DFT code, 2 runs (109 atoms): 230 to 257 s each on one H100.", "a search for forms and paths with the learned potential PET-MAD-S 1.6, which only proposes structures (109 atoms): 2,065 s on 8 vCPUs (Intel Xeon)."]}